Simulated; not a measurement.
{"film": "amorphous In–Ga–Zn oxide (In:Ga:Zn = 2:1:3)", "defect": "one or two trapped holes", "series": "Trapped holes in amorphous In–Ga–Zn oxide (In:Ga:Zn = 2:1:3), from site to site", "method": "Plane-wave PAW DFT in our DFT code, at the one k-point (¼, ¼, ¼) and at the film's own fixed lattice. r²SCAN found the structures, with the middle of a smooth cutoff at 330 eV in the searches and then at 540 eV. HSE06, DD-PBE0 and HISS are single points at those structures, at 510 eV. DD-PBE0 has 1/ε∞ = 0.26 of exact exchange, by the film's calculated ε∞, and HISS is a double range-separated hybrid. An even number of electrons was relaxed without spin, and then tested for a lower magnetic state in r²SCAN, but not in the hybrids. \"HSE06, relaxed\" is no single point, but has each structure converged again in HSE06. At each charge DFT relaxed starting structures about the site. Where a first round of those gave a form of the wanted sort, with an even number of electrons, a learned potential proposed more. The lowest form of that sort was taken, which needn't be the lowest in the cell. Where hops were searched, it then settled, step by step, into any lower minimum that it reaches with its charge kept, either over less than 0.2 eV or, if that minimum is no hop away, by a way no higher than its lowest hop. The film wasn't annealed about it. No atom comes or goes, and charge 0 is the perfect film. At +2 two O are bonded, as a peroxide. The first starts lay within about 3.5 Å of the chosen O, and were followed wherever they relaxed to. At +1 one hole is trapped, within 4.2 Å of the chosen O, and may lie on other atoms. A single hole counts as trapped if two atoms have at least 0.45 of its spin in r²SCAN, by Hirshfeld's moments. r²SCAN tends to spread a hole, and to distort the film too little about it. It may find none where a hybrid would, and the hybrids' single points may bind one too weakly. That, or a missed form, would make the correlation energy U too low. So a hole was also relaxed in HSE06 directly, with the metals pushed back from one O near the defect, and the spin set there. It began from r²SCAN's lowest minimum, or from the form with no hole, and r²SCAN's starts may include its result. In \"HSE06, relaxed\", levels and comparisons between sites take the lower of the two forms, unless that hole went over 4.2 Å away. Where it's over 0.1 eV the lower, those comparisons leave out the other methods' values that involve this charge, as a film's means always do. They leave out those values in every method where HSE06's hole didn't stay at the defect, and r²SCAN's lies over 0.2 eV above one that spread or went elsewhere. A formation energy has the Fermi level at the same method's conduction edge and has Kumagai and Oba's correction for a charge's images. A level (q/q′) is the Fermi level at which those charges' lowest forms tie. Unless they say otherwise, levels are counted from the same method's conduction edge in the perfect cell, with its atoms at rest, so a positive one is in the band. The valence edge is that cell's highest filled level, and a level under it means that the holes would rather be in the band. Two charges' forms may lie at different places, and what is calculated from both then includes the energy of that move. The edges are from a 2×2×2 mesh through Γ. Electrons that spread over more than a quarter of the atoms are the band's, and give no value. Atoms' charges and spins, lengths and harmonic wavenumbers are r²SCAN's, the last with all but the defect's own atoms held. A free energy adds the ideal gases, those atoms' modes and an O₂'s spin states, less the chosen O's three modes for each O of the film that those atoms include or replace, and no other change in the film's vibrations or edges. To see whether the glass itself had relaxed, each of r²SCAN's forms was undone and relaxed, which can miss a gain. A form one hop away wasn't, and may include one. It's the end of a hop that was recorded, and others may end lower. In, Ga and Zn count as bonded to O, F or N within 2.65, 2.35 and 2.5 Å, and to Cl within 0.35 more. Two anions are bonded within 2.1 Å, or 2.3 with Cl. A metal's count of O leaves out an added O₂. Its bond to O is broken or made if it passes that length by 0.15 Å on both sides. Coordinates are in Å from the middle of the defect's anions, or from the O that has most of a lone hole, as are a form's distances to the chosen site and to other forms. The film's change leaves out any atom that is added or taken out, with its bonds.", "film's_making": "The film is modelled by 7 cubic, periodic and stoichiometric cells of 162 atoms, with no surface and no hydrogen of their own. A learned potential cooled each from a melt, at 10 K/ps from 1,900 to 700 K, at no pressure. 3 more of this film's cells were dropped for beginning to crystallise. r²SCAN relaxed the cells to zero pressure, though a cube keeps a shear stress of about 1 GPa, and aged them: it put a vacancy (neutral, and +2) or a proton at each O, or a hydride beside each metal atom, relaxed, undid that and relaxed again, and kept any form that was over 0.04 eV lower with no O–O or metal–metal bond. A wider search can still find lower ones. A sputtered or ALD film isn't made so, and its structure may differ.", "known_errors": "At 30 sites of ten such defects in three compositions, r²SCAN's search was repeated with up to twice the starts and other random shakes. Of their 55 forms, 51 kept their energy within 0.05 eV. The other four differed by 0.3 to 0.5 eV (20 to 35% of r²SCAN's mean gap), two each way, so a search can miss a lower form. In cells four times as large, relaxed again in r²SCAN at the lower cutoff and with no new search, 55 formation energies moved by 0.13 eV, and 39 levels by 0.12 (root mean squares; both about 9% of that gap). Those of charged added O, of two holes and of two trapped electrons moved by up to 0.5. One lone hole spread further there. At the same structures, 16 r²SCAN levels differed in VASP by 0.04 eV, and 47 formation energies by 0.08 (root mean squares; 3 and 6% of that gap). From each method's conduction edge, 27 two-electron levels of added O, and of N, F or Cl in an O's place, lay on average 0.60 eV higher in r²SCAN than in the RPA with G₀W₀'s edge, and 0.42 higher in HSE06 (20 and 14% of G₀W₀'s gap). DD-PBE0's and HISS's differed from the RPA's by 2 and 4% of it (root mean squares).", "lab_check": "No energy or level of this defect in an amorphous film was compared with a measurement, so those and their trends with composition are unchecked. We found no sound measured energy of a peroxide of In, Ga or Zn. In crystals, the enthalpies of making Li₂O₂, SrO₂ and BaO₂ from their metals' oxides and O₂ were compared with measured ones, at 298 K and with r²SCAN's harmonic modes. HSE06's were too high by 0.29 eV for each added O (a root mean square; 49% of their size), which misses our bar of 0.2 eV, DD-PBE0's by 49%, HISS's by 41% and r²SCAN's by 27%. HSE06's changes between metals were off by 17% of the measured changes, within our bar of 50%. In crystalline β-Ga₂O₃ a spin resonance is put down to a hole that traps itself on one O, though that is disputed. r²SCAN's search found none there, which is a miss. HSE06's direct relaxation was added after that, and so doesn't count, but traps one, with its level 0.14 eV (3% of the gap) over the valence edge. HSE06's gap of amorphous InGaZnO₄ is 21% under measured ones, and DD-PBE0's and HISS's are 8 to 9% over.", "cell": {"atoms": "In24 Ga12 Zn36 O90", "side_Å": 12.56, "film's_density_g/cm³": 6.06}, "site": "cell 1, site 99, an O that was chosen for having the largest share of its cell's highest filled level in r²SCAN, though its defect then led to a lower form of the cell", "that_O_in_the_perfect_film": {"Bader_charge_e": -1.28, "electron's_potential_energy_over_the_mean_at_O_eV": 0.53}, "cell's_gap_eV": {"r²SCAN": 1.04, "HSE06": 2.14, "HISS": 3.08, "HSE06, relaxed": 2.17}, "calculated_static_permittivity_in_the_correction": 14.4, "charges": [{"charge": "+2", "starting_structures": "52, of which 3 shared their charge with a band, or had no bond to hold it", "it_is": "a peroxide ion", "bonds": ["O–O at 1.501 Å"], "its_anions": [{"atom": "O", "its_metals_(and_how_many_O_each_has)": "Ga at 1.91 Å (5 O), Zn at 2.21 Å (5 O), Zn at 2.22 Å (4 O)", "Bader_charge_e": -0.73}, {"atom": "O", "its_metals_(and_how_many_O_each_has)": "Zn at 1.97 Å (4 O), Zn at 2.06 Å (4 O), Zn at 2.17 Å (5 O)", "Bader_charge_e": -0.71}], "from_the_chosen_site_Å": 2.0, "film's_change": {"furthest_move": "O by 1.68 Å", "move_over_0.5_Å": "7 O, 1 Zn and 2 In", "bonds_broken": "5 In–O and 4 Zn–O", "bonds_made": "1 In–O, 1 Ga–O and 6 Zn–O"}, "its_own_atoms'_wavenumbers_cm⁻¹": [854, 525, 441, 370, 287, 214], "formation_energy_eV": {"r²SCAN": 2.22, "HSE06": 2.42, "DD-PBE0": 3.11, "HISS": 3.37, "HSE06, relaxed": 2.44}, "of_which_the_images'_correction_in_r²SCAN_eV": 0.34}, {"charge": "+1", "starting_structures": "13, of which 12 spread the hole over many atoms", "atoms_with_at_least_0.1_of_the_hole's_spin": [{"atom": "O", "its_metals_(and_how_many_O_each_has)": "Zn at 1.94 Å (4 O), Zn at 1.95 Å (4 O), Zn at 2.01 Å (5 O), In at 2.42 Å (6 O)", "Bader_charge_e": -1.11}, {"atom": "O", "its_metals_(and_how_many_O_each_has)": "Ga at 1.86 Å (5 O), Zn at 1.99 Å (5 O), Zn at 2.00 Å (4 O)", "Bader_charge_e": -1.19, "spin": 0.21, "from_the_first_Å": 2.78}], "from_the_chosen_site_Å": 1.39, "film's_change": {"furthest_move": "O by 1.53 Å", "move_over_0.5_Å": "10 O, 3 Zn and 3 In", "bonds_broken": "5 In–O and 4 Zn–O", "bonds_made": "1 In–O, 1 Ga–O and 6 Zn–O"}, "formation_energy_eV": {"r²SCAN": 1.52, "HSE06, relaxed": 1.82}, "of_which_the_images'_correction_in_r²SCAN_eV": 0.07, "the_hole_as_it_relaxed_in_HSE06_directly,_with_that_method's_lengths_and_spins": {"atoms_with_at_least_0.1_of_the_hole's_spin": [{"atom": "O", "its_metals_(and_how_many_O_each_has)": "Zn at 1.95 Å (4 O), Zn at 1.96 Å (4 O), Zn at 2.03 Å (4 O)", "spin": 0.65}, {"atom": "O", "its_metals_(and_how_many_O_each_has)": "Ga at 1.95 Å (5 O), Zn at 2.01 Å (4 O), Zn at 2.08 Å (4 O), Zn at 2.10 Å (4 O)", "spin": 0.17, "from_the_first_Å": 2.42}], "from_the_chosen_site_Å": 0.37, "from_the_other_charges'_forms_Å": {"+2": 2.0}, "film's_change": {"furthest_move": "O by 0.37 Å"}, "formation_energy_eV": {"HSE06, relaxed": 1.68}}}], "between_the_charges'_forms_in_r²SCAN_Å": {"+2 and +1": 1.6}, "levels_from_the_conduction_edge_eV": {"(+2/0)": {"HSE06, relaxed": -1.22}, "(+2/+1)": {"HSE06, relaxed": -0.76}, "(+1/0)": {"HSE06, relaxed": -1.68}}, "those_levels_over_the_valence_edge_eV": {"(+2/0)": {"HSE06, relaxed": 0.95}, "(+2/+1)": {"HSE06, relaxed": 1.41}, "(+1/0)": {"HSE06, relaxed": 0.49}}, "correlation_energy_U,_the_second_electron's_level_less_the_first's_eV": {"HSE06, relaxed": -0.92}, "notes": ["Adding this defect and undoing it lowered the cell by 0.48 eV in r²SCAN, so the search began again from the lower cell, in which the chosen O may have moved, and all values are counted from that.", "At charge +2, a lower form was kept from the search before that. Its film's change may include the difference between the two cells.", "At charge +2, the film doesn't go back once the defect is undone, but in r²SCAN stays 0.17 eV over where it began.", "At charge +1, the film doesn't go back once the defect is undone, but in r²SCAN stays 0.39 eV over where it began.", "At charge +1, r²SCAN's search also reached a form that is 0.40 eV lower, but isn't counted, as it spreads its hole over many atoms.", "In r²SCAN the level (+2/0) is under the valence edge, so that charge's holes would rather be in the band."], "note_on_the_runs": "A run of rough relaxations has up to four, with the time of all and the steps of the longest.", "run_times": ["rough r²SCAN relaxations of a search, in our DFT code, 80 runs (162 atoms): 83 to 2,017 s each on 4 vCPUs (AMD EPYC, Intel Xeon).", "relaxations with a learned potential, and not DFT, 3 runs (162 atoms): 5 to 7 s each on one shared H100.", "r²SCAN relaxation and single point, in our DFT code, 6 runs (162 atoms): 179 to 767 s each on 8 vCPUs (AMD EPYC, Intel Xeon).", "single points in HSE06, DD-PBE0, HISS, with the search for lower states, in our DFT code, 3 runs (162 atoms): 36 to 165 s each on one H100.", "HSE06 relaxation and single point, in our DFT code, 4 runs (162 atoms): 26 to 78 s each on one H100.", "r²SCAN force constants by finite differences, in our DFT code, 2 runs (162 atoms): 488 to 661 s each on 8 vCPUs (Intel Xeon).", "r²SCAN relaxation and single point, in our DFT code (162 atoms): 15 s on one H200.", "rough r²SCAN relaxations of a search, in our DFT code (162 atoms): 9 s on one H200.", "single points in r²SCAN, HSE06, DD-PBE0, HISS, with the search for lower states, in our DFT code (162 atoms): 115 s on one H100.", "single points in HSE06, with the search for lower states, in our DFT code (162 atoms): 37 s on one H100."]}